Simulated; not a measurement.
{"formula": "C9H6N6", "space_group": "P-1", "property": "Bader charges", "method": {"name": "r²SCAN+rVV10, with Bader's analysis of the density", "program": "our DFT code", "known_error": "In our tests on over 100 crystals, our DFT code's and VASP's mean charges of an element differed by 0.01 e in the median, and by about 0.3 e at most, in perchlorates, where our DFT code's match a calculation with all the electrons."}, "notes": ["Sites are numbered by element in the order of the structure's list, and are given only where an element's atoms differ by 0.05 e or more.", "A Bader charge is not an oxidation state: in a salt it's usually smaller, and in an alloy it also counts how the atoms share the space.", "Our own script averages the atoms' charges, and gives any maximum of the density on a bond between two like atoms of a non-metal or metalloid to those atoms.", "The remaining notes are on the crystal's structure and ground state.", "In a crystal of molecules, the gap in r²SCAN+rVV10 was typically 35 to 45% narrower than by G₀W₀ in our tests."], "values": {"mean_charges_e": {"C": 0.78, "H": 0.14, "N": -1.31}, "charges_of_unlike_sites_e": {"C1": 0.44, "C2": 0.31, "C3": 1.58, "C4": 0.3, "C5": 0.44, "C6": 0.44, "C7": 0.31, "C8": 1.59, "C9": 1.6, "N1": -1.23, "N2": -1.39, "N3": -1.39, "N4": -1.22, "N5": -1.23, "N6": -1.38}, "mean_basin_volumes_Å3": {"C": 9.0, "H": 6.4, "N": 13.6}}, "structure": {"cell": {"a": 6.991, "b": 8.226, "c": 8.738, "alpha": 100.91, "beta": 112.72, "gamma": 109.93}, "sites": [["C", "2i", 0.0371, 0.321, 0.4606], ["C", "2i", 0.1273, 0.8218, 0.699], ["C", "2i", 0.145, 0.8932, 0.4725], ["C", "2i", 0.1781, 0.9773, 0.2183], ["C", "2i", 0.3242, 0.5949, 0.0382], ["C", "2i", 0.3276, 0.1391, 0.2223], ["C", "2i", 0.3311, 0.579, 0.1929], ["C", "2i", 0.4129, 0.1854, 0.4928], ["C", "2i", 0.4174, 0.1417, 0.7591], ["H", "2i", 0.0431, 0.846, 0.1134], ["H", "2i", 0.1667, 0.4553, 0.4851], ["H", "2i", 0.1798, 0.8382, 0.8364], ["H", "2i", 0.2176, 0.49, 0.9046], ["H", "2i", 0.2423, 0.4671, 0.2253], ["H", "2i", 0.3467, 0.1693, 0.1123], ["N", "2i", 0.0249, 0.2756, 0.6025], ["N", "2i", 0.235, 0.0069, 0.3952], ["N", "2i", 0.2446, 0.9625, 0.6552], ["N", "2i", 0.474, 0.2689, 0.3944], ["N", "2i", 0.4825, 0.7706, 0.0693], ["N", "2i", 0.5002, 0.249, 0.6746]], "relaxed_in": "r²SCAN+rVV10", "starting_structure": "a measured one from the Crystallography Open Database"}, "ground_state": {"method": "r²SCAN+rVV10", "program": "our DFT code", "energy_above_hull_meV_per_atom": 249, "magnetic_order": "none"}, "run_times": {"this_property": ["Our DFT code, r²SCAN+rVV10 single point with Bader charges (42 atoms, 120 k-points): 26 s on 16 vCPUs (AMD EPYC)."]}}